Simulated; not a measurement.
{"formula": "Ba2Al7Si", "space_group": "P-4m2", "property": "surface energy and work function", "of": {"face": "(1 0 0)", "terminations": ["BaAl3Si, with BaAl4 at 2.30 Å beneath it as cut", "BaAl4, with BaAl3Si at 2.30 Å beneath it as cut"]}, "method": {"name": "r²SCAN on a slab", "program": "dft", "known_error": "In our r²SCAN tests, work functions were 0.2 eV too low on average and up to 0.7 (37 faces of 16 crystals), and five elements' mean surface energies within 21% of measurement; compounds' are untested."}, "notes": ["The surface stress is rough: in our test on one face of a metal, it went from 0.8 to 1.9 N/m with the mesh and the thickness.", "The cut breaks 21.7 Ba–Al (3.52 to 3.63 Å), 5.9 Al–Al (2.66 to 2.72 Å), 2.0 Al–Si (2.66 Å) and 2.0 Ba–Si (3.55 Å) bonds per nm², besides 3.9 Al–Al (3.25 Å) contacts, for the two new faces together.", "The slab's two sides differ, so its energy and stress are their means, and any pair of numbers is in the order of the terminations.", "The slab is bare and stoichiometric. A learned potential (PET-OMat) chose its cut and starting positions, from which r²SCAN relaxed it, with its middle held. A reconstruction may have been missed, and no other thickness was tried."], "caution": "Some of these results are doubtful; see the notes after them.", "structure": {"cell": {"a": 4.599, "c": 11.025}, "sites": [["Ba", "2g", 0, 0.5, 0.2549], ["Al", "1a", 0, 0, 0], ["Al", "1b", 0.5, 0.5, 0], ["Al", "1c", 0.5, 0.5, 0.5], ["Al", "2g", 0, 0.5, 0.6221], ["Al", "2g", 0, 0.5, 0.868], ["Si", "1d", 0, 0, 0.5]], "relaxed_in": "r²SCAN", "starting_structure": "a calculated one from the Alexandria database", "slab": {"atoms": 30, "thickness_A": 13.8, "surface_cell": {"a": 4.6, "b": 11.03, "gamma": 90.0}}}, "values": {"mean_surface_energy_J_per_m2": 0.77, "work_function_eV": [3.43, 3.44], "mean_tensile_surface_stress_averaged_over_directions_N_per_m": 0.9, "outer_atoms_move_out_from_slab_middle_A": [{"Ba": 0.07, "Al": {"least": -0.13, "greatest": 0.01}, "Si": -0.2}, {"Ba": 0.05, "Al": {"least": -0.18, "greatest": 0.0}}]}, "ground_state": {"method": "r²SCAN", "program": "dft", "energy_above_hull_meV_per_atom": 46, "magnetic_order": "none"}, "notes_on_the_results": {"notes": ["The final run, on a finer mesh than the relaxation's, leaves forces of up to 0.09 eV/Å, so the moves are rough."]}, "run_times": {"this_property": ["The learned potential PET-OMat, first guess at the structure, which DFT may not use (10 atoms): 12 s on 4 vCPUs (AMD EPYC).", "The learned potential PET-OMat, screening and relaxations of candidate slabs, 3 runs (at most 112 atoms): from 26 s (1 face) to 6.0 min (13 faces) on 16 vCPUs, summing to 6.9 min.", "r²SCAN relaxation in a fixed cell, 4 runs (cell with vacuum): from 8 s (10 atoms, 64 k-points, 4 steps) to 48 s (40 atoms, 18 k-points, 5 steps) on 16 vCPUs, summing to 2.1 min.", "r²SCAN single point, 4 runs: from 32 s (10 atoms, 144 k-points, cell with vacuum) to 5.0 min (40 atoms, 45 k-points, cell with vacuum) on 4 vCPUs (Intel Xeon), summing to 8.4 min.", "r²SCAN single point, 4 runs: from 12 s (10 atoms, 864 k-points) to 37 s (30 atoms, 60 k-points, cell with vacuum) on 16 vCPUs (Intel Xeon), summing to 97 s.", "Together these used 3.4 vCPU-hours.", "These runs were for 4 cuts of its faces together."]}}